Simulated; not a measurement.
{"formula": "Ni2SiO4", "space_group": "Fd-3m", "property": "relaxed structure and ground state", "method": {"name": "optB88-vdW", "program": "VASP 6.6.1", "in_general": "The crystal is relaxed with density functional theory in VASP, a plane-wave PAW code, using optB88-vdW, a nonlocal van der Waals functional, with spin. DFT starts from a learned potential's guess (PET-MAD or PET-OMat) where that lies near the starting structure, and from the starting structure too where the guess goes far. A few collinear magnetic orders are tried wherever a moment survives, and the relaxation keeps the starting symmetry unless such an order lowers it. All this is at 0 K, for perfectly ordered crystals, without zero-point energy, spin–orbit coupling or a Hubbard U. VASP gives the energies, forces and stresses, and our own optimiser moves the atoms and the cell, with the stress corrected for the finite cutoff.", "caveats": ["This functional's exchange is a GGA's, which makes a magnetic insulator's gap far too narrow, or closes it. In our test rev-vdW-DF2 gave NiCl₂ 1.0 eV, where HSE06 gave 4.2."]}, "notes": ["This functional's exchange is a GGA's, which makes a magnetic insulator's gap far too narrow, or closes it. In our test rev-vdW-DF2 gave NiCl₂ 1.0 eV, where HSE06 gave 4.2."], "values": {"volume_Å3_per_atom": 9.49, "density_g_per_cm3": 5.24, "formation_energy_eV_per_atom": -1.721, "band_gap_eV": 1.24, "least_direct_gap_eV": 1.3, "magnetic_order": "antiferromagnetic", "net_spin_moment_μB_per_formula_unit": 0.0, "largest_atomic_spin_moment_μB": 1.55}, "structure": {"origin_choice": 2, "cell": {"a": 8.1}, "sites": [["Ni", "16c", 0, 0, 0], ["Si", "8b", 0.375, 0.375, 0.375], ["O", "32e", 0.256, 0.256, 0.256]], "relaxed_in": "optB88-vdW", "starting_structure": "a measured one from the Crystallography Open Database", "before_relaxation": {"space_group": "Fd-3m", "origin_choice": 2, "cell": {"a": 8.045}, "sites": [["Ni", "16c", 0, 0, 0], ["Si", "8b", 0.375, 0.375, 0.375], ["O", "32e", 0.2561, 0.2561, 0.2561]]}}, "measured": ["Measured at 293 K: a = 8.045 Å (Yamanaka, Physics and Chemistry of Minerals, 1986; COD 9005817). That crystal was made under high pressure. The relaxed volume is 2.1% larger. In the measured cell, the relaxed fractional coordinates put every atom within 0.01 Å of its measured place."], "notes_on_the_results": {"notes": ["Relaxed Ni₂SiO₄: space group Fd-3m, 14 atoms in the primitive cell, 9.49 Å³ per atom, 5.24 g/cm³", "Neighbours: Ni has 6 O at 2.07 Å [NiO₆ octahedron]. Si has 4 O at 1.67 Å [SiO₄ tetrahedron]. O has 1 Si at 1.67 Å and 3 Ni at 2.07 Å. The shortest Ni–Ni distance is 2.86 Å, Ni–Si 3.36 Å and Si–Si 3.51 Å.", "Formation energy: −1.721 eV per atom, from ferromagnetic fcc Ni (space group Fm-3m), Si (space group Fd-3m) and O₂ molecules.", "Magnetism: antiferromagnetic, with no net moment. Spins are opposed in 1/3 of the Ni–Ni pairs at 2.86 Å. The spins form (100) layers 2.0 Å apart, two up and two down. The moments within atomic spheres, whose radii are about 0.4 of each atom's shortest bond and so grow with it, are Ni ±1.55; O ±0.15 and ±0.06 μB.", "This is the lowest state found from seven collinear starts. On the structure relaxed from parallel spins, rougher runs with fewer k-points give the states these energies in meV per Ni, by the share of Ni–Ni pairs that are opposed: this order (1/3 at 2.86 Å and 2/3 at 4.96 Å), −11.2; 1/4 at 2.86 Å and half at 4.96 Å, −8.4; 2/3 at 2.86 Å and 1/3 at 4.96 Å, −3.6; parallel, 0. With each relaxed and with the full k-points, this state lies 11.5 meV per Ni below parallel spins. The list leaves out further states, from +13.3 up.", "Band gap (optB88-vdW): 1.24 eV, indirect. The least direct gap is 1.30 eV. That is in the zone of the magnetic cell, which is twice as large as the crystal's primitive cell and folds its bands."]}, "run_times": {"this_calculation": ["VASP, optB88-vdW single point, 6 runs (14 atoms): from 25 s (4×4×4 k-mesh, light settings) to 2.6 min (6×6×6 k-mesh, spin-polarised) on 16 vCPUs, summing to 8.2 min.", "VASP, optB88-vdW single point, 4 runs (28 atoms, spin-polarised): from 3.0 min (32 k-points, light settings) to 4.3 min (108 k-points) on 32 vCPUs (AMD EPYC), summing to 14 min.", "The learned potential PET-OMat, finite-difference Hessian to precondition DFT's relaxation, 2 runs: 8 s (14 atoms) and 13 s (28 atoms) on 4 vCPUs (AMD EPYC).", "VASP, optB88-vdW relaxation (14 atoms, 4×4×4 k-mesh, spin-polarised, 3 steps): 2.9 min on 16 vCPUs (Intel Xeon).", "VASP, optB88-vdW relaxation (28 atoms, 108 k-points, spin-polarised, 3 steps): 16 min on 32 vCPUs (Intel Xeon).", "VASP, optB88-vdW single point with band energies (28 atoms, 108 k-points, bands at 93 k-points, spin-polarised): 16 min on 32 vCPUs (AMD EPYC).", "Together these used 27 vCPU-hours."]}}